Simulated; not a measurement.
{"step": "Cu(acac)2* → Cu(CH3C(O)CHC(CH2)O)(acac)* + H*", "covered_by": "H*, 30 in the cell, or 16.4 a nm²", "abbreviations": {"acac": "acetylacetonate, C5H7O2"}, "face": "θ-CuAl₂(001)", "about": "Part of a network of reactions for the thermal atomic layer deposition of CuAl2 on itself. The slab was cut from the crystal at rev-vdW-DF2's lattice (a = 6.044, c = 4.870 Å), and is 7.1 Å thick, with its lowest 55% of atoms held and Al outermost. In rev-vdW-DF2 it had the lowest surface energy of 29 endings of 9 low-index faces that aren't polar, each in its smallest cell, at chemical potentials midway between those of the film's equilibria with its two neighbouring solids. In rev-vdW-DF2's tests of this slab with Cl, CO and an adatom, a finer k-mesh than the energies' moved an energy of adsorption by up to 0.07 eV (5.8%), a wider cell (where the site was the same) by 0.02 eV (1.8%), and more held layers by 0.10 eV (8.0%), where the percentages are of those energies' mean size. The film is taken to be this form of the crystal, though it may grow in another, or be amorphous.", "method": "Plane-wave PAW DFT in our DFT code. rev-vdW-DF2 made the structures and vibrations, from starts that learned potentials proposed, and r²SCAN+rVV10, optB88-vdW and RPBE are single points on those structures. optB88-vdW is close kin to rev-vdW-DF2, so their agreement shows little. RPBE has no dispersion, so it binds large fragments too weakly, to the slab and to each other. A star marks what is adsorbed. Energies are electronic, with no zero-point energy unless they say so. PET-MAD ran with D3 dispersion. The slab is Al80Cu30, with its lowest 60 atoms held, in a cell of 1.83 nm² by 25 Å, with a dipole correction. Its k-mesh is 2×2 shifted for structures and 3×3 for energies, which are extrapolated from a Gaussian smearing of 0.2 eV. Each energy had a search for lower electronic states. rev-vdW-DF2's also tested for a magnet, and the other methods have spin only where it found one. In a bond or a structure the slab's atoms are marked (s) and the layer's (l), and z is from the slab's highest atom under the layer alone. Atoms count as bonded within 1.22 times the sum of their covalent radii plus 0.1 Å, and hollows of different stacking aren't told apart. Wavenumbers are with the slab held still, so by the reduced mass the stretch of a bond to one of its atoms is too low, by up to about half where that atom is much the lighter. The layer is held still too, so the stretch of a heavy atom's bond to one of its light atoms can be several times too low. The layer's copies are spectators, and whatever the equation names is added to them. Every structure has that same count, which stay whole on the slab but are arranged anew, and its energy is taken against the layer alone, as its own search arranged it, which needn't be the lowest way. What is added can squeeze the spectators into the rest of a small cell, which can cost more than on a wide face at this coverage. Only a metal atom that is added, bare or in a complex, may bond to spectators, and not if one of its ligands is their like. Any other bond to one counts as another species, and so as another step. Whether such a layer would form, or last at a process's temperature, isn't tested here. Each reactant and product is at its lowest found, in a cell of its own with the whole layer. But Cu(acac)2* was sought by landing the free molecule, so a lower form may lie behind a barrier. A path may pass through such a form, and the values still count from the given one.", "the_layer_alone_in_rev-vdW-DF2": {"copies_by_their_bonds": {"H to 1 Al": 14, "H to 2 Al": 14, "H to 1 Al and 1 Cu": 2}, "copies_under_a_slab_atom": 4, "it_rebuilds_the_face": "It moves atoms of the slab by up to about 1.4 Å."}, "search": "The learned potential PET-MAD began 18 scans and 40 guesses with the bonds half made, tried tops in 64 further arrangements of the spectators, and refined the lowest. A further search put DFT's top on the clean face among the spectators. DFT tried only the lowest few paths, and a lower one may exist. Moves between sites, of the spectators too, are taken to be faster than the step.", "known_errors": ["Against 15 barriers of small molecules on Ru, Rh, Ir and NiAl, derived from measurements (three are those of functionals that match molecular beams, one of them RPBE), the mean absolute error was 0.41 eV (46% of the mean size) in rev-vdW-DF2, 0.50 (55%) in r²SCAN+rVV10, 0.35 (39%) in optB88-vdW and 0.16 (18%) in RPBE. On average rev-vdW-DF2 put the 7 from the gas 0.56 eV (77%) too low, the 5 splittings on the surface 0.29 eV (31%) too low and the 3 recombinations 0.28 eV (22%) too high. In rev-vdW-DF2, 29 differences between them of over 0.2 eV (0.87 on average) were 58% off, and 86% had the right sign. So rev-vdW-DF2 missed our pass mark (0.2 eV and 25%, with differences under 50% off and 85% right in sign). RPBE met it. Trends between faces are barely tested. No measured case had a halogen, a precursor or a large ligand, or was on Mo or a silicide.", "In all 26 whole reactions that were checked against tabulated enthalpies (of metal halides, carbonyls and RuO₄), all four methods put the way from the gaseous precursor to the film too far uphill, by a mean 1.6 to 1.9 eV a molecule (47% to 57% of the mean size). Their spread doesn't show this error, and how it's shared among the steps is unknown.", "That check is of clean faces. Among spectators only two values were checked, water's binding among O on Ru and CO's barrier to burning among O on Rh (with 0.44 of a layer, against the measured 0.5), and the mean absolute error was 0.18 eV (20% of the mean size) in rev-vdW-DF2, 0.33 (37%) in r²SCAN+rVV10, 0.18 (21%) in optB88-vdW and 0.27 (30%) in RPBE. These are too few for a pass.", "A lower arrangement may exist. A fragment that is no step's reactant has seldom had such a start.", "Of 161 random states and tops on covered faces, a search twice as long from another seed found one lower by over 0.1 eV for 29 (18%), by 1.12 eV at most, and only a higher one for 25. It found one for 1 of the 2 that had none.", "In 14 random cases with no spin in the narrower cells, VASP's r²SCAN+rVV10 gave the saddles' heights over their two ends within 0.008 eV of this program's on average (1.0% of their mean size), and 0.04 eV at worst."], "outcome": "The top is a saddle that was converged on DFT's forces, with a negative curvature along its mode. DFT relaxations from its two sides gave the structures before and after it. Those could stop at 0.05 eV/Å, so either may be a shelf and no true minimum.", "top_above_the_reactants_eV": {"covered": {"rev-vdW-DF2": 1.81, "r²SCAN+rVV10": 1.93, "optB88-vdW": 1.76, "RPBE": 1.99, "range": "0.23 eV, 12% of their mean size (0.17 eV without RPBE)"}, "clean": {"rev-vdW-DF2": 1.11, "r²SCAN+rVV10": 1.38, "optB88-vdW": 1.16, "RPBE": 0.87}}, "top_above_the_free_molecule_eV": {"covered": {"rev-vdW-DF2": -2.37, "r²SCAN+rVV10": -2.37, "optB88-vdW": -2.7, "RPBE": 0.9, "range": "3.60 eV, 173% of their mean size (0.33 eV without RPBE)", "signs": "differ, but only by RPBE's"}, "clean": {"rev-vdW-DF2": -3.51, "r²SCAN+rVV10": -3.36, "optB88-vdW": -3.79, "RPBE": -1.34}}, "rise_of_the_top_from_the_clean_face_eV": {"rev-vdW-DF2": 1.14, "r²SCAN+rVV10": 0.99, "optB88-vdW": 1.09, "RPBE": 2.24, "range": "1.25 eV, 92% of their mean size (0.15 eV without RPBE)", "signs": "agree"}, "entrance": "PET-MAD pressed the molecule through the layer onto the slab and lifted it off in several ways, and DFT relaxed only the highest point of the lowest one or two, with the height of its centre held and springs that keep its bonds from stretching far, which can raise it. A point whose layer then moved by over 0.8 Å is passed over, so the easiest way in may be lower. It lay 3.7 Å from the slab, and at -0.47 eV against the free molecule in rev-vdW-DF2. So no clear barrier over the gas was seen, but the potential may hide one further in.", "rates": {"about": "By transition-state theory, at kT/h over the highest in free energy of the top and the two sides, with no tunnelling, diffusion or count of equivalent paths. Where two fragments meet, a constant is per site, and is to be multiplied by both coverages. The adsorbate's atoms vibrate harmonically on a rigid slab, with imaginary modes and those under 50 cm⁻¹ raised to that, which understates the entropy of what is loosely bound. They leave out the layer's own vibrations and the entropy of its arrangements. The products apart have no energy here, so no rise to them is counted.", "°C": [200, 300, 400], "forward": {"rev-vdW-DF2_zero_point_change_to_the_top_eV": -0.15, "rev-vdW-DF2_prefactor_over_the_top_at_300_°C_per_s": "1.2e+12", "log10_rate_constant_per_s": {"rev-vdW-DF2": [-5.6, -2.5, -0.3], "r²SCAN+rVV10": [-6.9, -3.6, -1.2], "optB88-vdW": [-5.1, -2.1, 0.1], "RPBE": [-7.5, -4.1, -1.7], "range": [2.4, 2.0, 1.8], "range_without_RPBE": [1.8, 1.5, 1.3]}}, "from_the_gas": {"about": "Of an ideal gas that is trapped at every collision, and then either leaves or takes this step, on 15 sites a nm². It assumes a free way to where the path begins, which may be a ready hole in the layer, so the real chance may be orders of magnitude lower.", "collisions_per_site_and_s_at_10_Pa": [5000.0, 4500.0, 4200.0], "log10_chance_per_collision_if_the_way_in_is_free": {"rev-vdW-DF2": [0.0, 0.0, 0.0], "r²SCAN+rVV10": [0.0, 0.0, 0.0], "optB88-vdW": [0.0, 0.0, 0.0], "RPBE": [-16.5, -15.0, -13.9], "range": [16.5, 15.0, 13.9], "range_without_RPBE": [0.0, 0.0, 0.0]}}}, "in_rev-vdW-DF2": {"apart": {"Cu(acac)2*": "Cu to 4 Al and 1 Cu; O to 1 Al (×4)", "H*": "H to 1 Al and 1 Cu"}, "along_the_path": {"before": {"eV_against_the_top_on_the_structures_mesh": -0.87, "parting_C2–H4_Å": 1.11, "bonded": "Cu to 3 Al and 1 Cu; O to 1 Al (×4)"}, "top": {"eV_against_the_top_on_the_structures_mesh": 0.0, "parting_C2–H4_Å": 1.61, "bonded": "Cu to 4 Al and 1 Cu; H to 1 Al; O to 1 Al (×4)"}, "after": {"eV_against_the_top_on_the_structures_mesh": -0.66, "parting_C2–H4_Å": 3.29, "bonded": "Cu to 4 Al and 1 Cu; H to 2 Al; O to 1 Al (×4)"}}, "at_the_top": {"bonds_to_the_slab_Å": {"Cu1–Cu(s)": [2.37], "Cu1–Al(s)": [2.54, 2.58, 2.62, 2.97], "H4–Al(s)": [1.77], "O7–Al(s)": [1.84], "O15–Al(s)": [1.79], "O21–Al(s)": [1.84], "O29–Al(s)": [1.82]}, "own_bonds_Å": {"C2–C6": 1.39, "Cu1–O7": 2.08, "C6–O7": 1.37, "C6–C8": 1.43, "C8–C10": 1.36, "C10–C11": 1.49, "Cu1–O15": 2.11, "C10–O15": 1.36, "C16–C20": 1.49, "C20–O21": 1.31, "C20–C22": 1.4, "C22–C24": 1.4, "C24–C25": 1.49, "C24–O29": 1.3}, "bader_charge_e": -2.54, "bader_charges_e": {"Cu1": 0.21, "C2": -0.05, "C6": 0.54, "O7": -1.31, "C8": -0.0, "C10": 0.53, "C11": 0.03, "O15": -1.35, "C16": 0.02, "C20": 0.7, "O21": -1.33, "C22": -0.01, "C24": 0.72, "C25": 0.01, "O29": -1.35}, "work_function_eV": {"the_layer_alone": 5.38, "with_it": 4.12}, "wavenumbers_cm-1": "872i 58 64 70 80 91 100 112 123 128 146 151 156 166 176 179 190 200 207 219 241 258 296 309 373 379 407 436 483 495 499 519 534 613 617 622 631 649 804 809 839 910 932 940 944 948 991 994 1007 1010 1013 1015 1026 1062 1156 1188 1261 1282 1299 1321 1340 1350 1359 1369 1406 1410 1415 1416 1423 1425 1483 1498 1528 1578 2920 2929 2939 2968 2985 2987 3044 3045 3054 3054 3094 3119 3138", "to_the_nearest_spectators_Å": ["H28–H(l) 2.23", "H5–H(l) 2.31", "H27–H(l) 2.37"], "structure_Å": "Cu1 0.00 0.00 0.40; C2 -3.91 0.20 2.27; H3 -4.50 -0.30 3.03; H4 -4.50 -0.40 0.90; H5 -4.22 1.20 1.96; C6 -2.58 -0.17 2.09; O7 -1.90 0.47 1.10; C8 -2.02 -1.31 2.75; H9 -2.54 -1.61 3.66; C10 -1.01 -2.14 2.35; C11 -0.62 -3.37 3.10; H12 0.47 -3.41 3.26; H13 -0.88 -4.27 2.51; H14 -1.13 -3.43 4.06; O15 -0.31 -1.93 1.20; C16 3.42 -0.89 3.02; H17 2.87 -1.83 3.15; H18 3.73 -0.49 4.00; H19 4.31 -1.14 2.43; C20 2.57 0.07 2.26; O21 2.14 -0.37 1.10; C22 2.24 1.32 2.78; H23 2.66 1.56 3.76; C24 1.42 2.31 2.20; C25 1.16 3.60 2.90; H26 1.65 3.64 3.88; H27 0.08 3.74 3.01; H28 1.53 4.43 2.27; O29 0.83 2.13 1.06; Cu(s) 0.06 0.10 -1.97; Al(s) 2.32 -0.19 -0.71; Al(s) 0.08 -2.90 -0.26; Al(s) 0.26 2.39 -0.65; Al(s) -2.27 0.30 -0.70; Al(s) -5.14 -0.44 -0.75; H(l) 2.12 6.11 0.93; H(l) -6.02 2.20 0.91; H(l) -1.08 5.01 1.38"}}, "notes": ["Cu(acac)2* is bound differently on the clean face (Cu to 4 Al and 1 Cu; O to 1 Al (×3); C to 1 Al; O to 2 Al), so the two faces' values are of unlike states.", "The two faces' tops are bound in unlike ways, so their difference includes a change of path."], "doubts": ["Some of these results are doubtful; see the notes after them."], "notes_on_the_results": {"doubts": ["Cu(acac)2*, with the layer, moves an atom of the slab by about 1.31 Å, so it doesn't simply lie on the face as that was cut.", "Cu(acac)2* on the clean face moves an atom of the slab by 0.89 Å, so it doesn't simply lie on the face as that was cut.", "On PET-MAD 29 of 64 starts of Cu(acac)2* on the clean face broke up, so it may split as it lands. Its state is only the lowest that stayed whole.", "H*, with the layer, moves an atom of the slab by about 1.59 Å, so it doesn't simply lie on the face as that was cut.", "The top, with the layer, moves an atom of the slab by about 1.46 Å, so it doesn't simply lie on the face as that was cut."]}, "run_times": ["a search for a fragment's layers with the learned potential PET-MAD (153 atoms): 3,264 s on 16 vCPUs (AMD EPYC).", "anneals by molecular dynamics, and relaxations with a learned potential, and not DFT (140 atoms): 100 s on one shared H100.", "relaxations with a learned potential, and not DFT (140 atoms): 2 s on one shared H100.", "rev-vdW-DF2 relaxation of a slab in our DFT code, 5 runs (140 atoms): 81 to 202 s each on 16 vCPUs (AMD EPYC, Intel Xeon).", "rev-vdW-DF2 single point on a slab in our DFT code, with a search for lower electronic states, 4 runs (140 to 169 atoms): 32 to 337 s each on 16 vCPUs (AMD EPYC, Intel Xeon).", "a search for a fragment's poses with the learned potential PET-MAD (139 atoms): 1,261 s on 16 vCPUs (AMD EPYC).", "a search for a step's saddles with the learned potential PET-MAD, 3 runs (139 to 169 atoms): 2,051 to 4,338 s each on 16 vCPUs (AMD EPYC, Intel Xeon).", "a search for a fragment's poses among spectators with the learned potential PET-MAD (169 atoms): 6,897 s on 16 vCPUs (Intel Xeon).", "rev-vdW-DF2 search for a saddle and its ends in our DFT code, with the learned potential PET-MAD choosing the steps (169 atoms): 5,179 s on 16 vCPUs (Intel Xeon).", "r²SCAN+rVV10 single point on a slab in our DFT code, with a search for lower electronic states, 2 runs (140 to 169 atoms): 163 to 356 s each on 16 vCPUs (AMD EPYC, Intel Xeon).", "optB88-vdW single point on a slab in our DFT code, with a search for lower electronic states, 2 runs (140 to 169 atoms): 79 to 181 s each on 16 vCPUs (AMD EPYC, Intel Xeon).", "RPBE single point on a slab in our DFT code, with a search for lower electronic states, 2 runs (140 to 169 atoms): 58 to 106 s each on 16 vCPUs (AMD EPYC, Intel Xeon).", "rev-vdW-DF2 force constants of an adsorbate by finite differences in our DFT code, 5 runs (169 atoms): 653 to 3,218 s each on 16 vCPUs (AMD EPYC, Intel Xeon)."]}